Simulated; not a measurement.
{"title": "A matched pair for the selective deposition of HfO₂: HfCl₄, with BuCHCH₂ as the inhibitor, on Ru(0001) and on HfO₂", "precursor": "HfCl₄ [hafnium tetrachloride]", "inhibitor": "BuCHCH₂ [1-hexene]", "series": ["Selective deposition: HfCl₄ [hafnium tetrachloride], after each inhibitor, on two surfaces. The first is bare Ru(0001), and the second is amorphous HfO₂ with 6.7 OH per nm²"], "method": "Plane-wave PAW DFT, on periodic slabs. Learned potentials quenched any glass and proposed the poses and paths, and r²SCAN+rVV10 refined the lowest, so it gives the structures, bond lengths and charges. The other functionals' energies are single points on those structures, with hybrids only where the slab has a gap. A lower pose or path may exist, and only a few sorts of first reaction were searched. On a layer those were up to three sorts at what is left of the surface, and one attack on the inhibitor.", "known_errors": "Such calculations failed our test of whether they predict a measured selectivity. A kinetic rule, which we fixed beforehand, turned their energies into a call of growth on one surface, on the other, or with no selectivity. It was right for 22 of 50 published cases (44%), where always saying “no selectivity” is right for 25. Of the 25 selective cases it got 6 and had 3 backwards, and it called 9 of the other 25 selective. Where all the functionals agreed it was right for 19 of 38. On 24 further cases it got 11, as does that same guess. This tests the slabs, the energies and that rule together, and says nothing of any one energy's accuracy. The simpler comparisons of rates that are given here weren't tested themselves, and neither they nor the methods' agreement should be read as a forecast of whether or where a film grows. Each surface is one small, ideal patch, which is taken to stay as it is. A rate is that of the most reactive site that was found, however scarce, so a face with few such sites can seem as reactive as one with many. Steps, grain boundaries, dirt, later reactions, the precursor's decomposition in the gas and the growth of nuclei are left out, so a ratio of first steps' rates isn't a film's selectivity. This method's transition states missed our check against measurements: r²SCAN+rVV10 put 18 of 19, mostly of small molecules on silicon and metals, lower against the gas than experiments do, and was off by 0.38 eV on average (76% of their mean size, or 3.7 decades in a rate at 250 °C), and rev-vdW-DF2 by 0.30 eV (59%). A second check judged r²SCAN+rVV10's mean errors by pass marks that we fixed beforehand. Its measurements are mostly of small molecules, and its desorptions mostly of weakly bound ones, near 200 K. The 55 free-energy barriers to desorption from metals were 22% off, mostly too high, which passes, but is no better than guessing one value for all (rev-vdW-DF2 was 30% off, mostly too low, and misses). Without Au and Ag r²SCAN+rVV10's error is 32%, which would miss. The 31 on bare oxides and graphite were 18% off, which passes (rev-vdW-DF2 was 29% off, and misses). The 20 prefactors of desorption were 1.5 decades off, mostly too high, which only just passes, but is no better than guessing one value for all. The 16 free-energy barriers to a first reaction on metals were 26% off, mostly too low, which misses (rev-vdW-DF2 was 26% off, mostly too low, and misses). The 14 free-energy barriers to a layer's decomposition on metals were 51% off, mostly too high, which misses, and is no better than guessing one value for all (rev-vdW-DF2 was 50% off, and misses). The worst was four times too high, in a perfect layer that left its fragments no free site, and 3 more layers gave no value. The 10 chances that a precursor reacts at a collision were 4.2 decades off, too high in 8, which misses, and is no better than guessing one value for all (rev-vdW-DF2 was 4.0 decades off, too high in 8, and misses). About half of those references are our estimates from the dose that saturates a face, whereas the calculation is for its best site. The 12 chances that H₂ or CH₄ reacts at a collision with a metal were 1.6 decades off, too high in 12, which passes (rev-vdW-DF2 was 1.0 decades off, too high in 10, and passes). The 43 full layers' densities were 27% off, which misses. On metals the outcome was right for 42 of 43 molecules that react on heating, and 18 of 27 that leave whole, which misses. Another 5 of its slowest cases hadn't ended. No rate was checked for a precursor of Mo, Ru or Hf, on a native oxide, or for any precursor on a layer.", "definitions": "Energies are electronic ones, in eV, with no zero-point term. A binding energy, a top and a reaction energy count from the surface and the molecule apart, and are negative where they lie lower. A reaction's top is its highest saddle, or what stands in for one, and its products may lie higher still. Its barrier is that top above the whole molecule's bound state, as it's given. No barrier was searched between that state and the gas or a path's start, so the desorption barrier is taken as the binding's size. A reaction's values are those of the site where its path was followed, and its product may lie lower at another. A table of the fastest reaction's rates takes each method's own fastest at each temperature. But on a layer each reaction's way in from the gas was followed too, and gives the top where it's the harder step. A star marks what is bound to the surface, and ·H a molecule or ligand that has taken up a hydrogen.", "rates": {"about": "Rates are by transition-state theory, from each named method's energies on r²SCAN+rVV10's structures, with a value for each temperature. The spread is the range of the methods' logarithms. rev-vdW-DF2 and optB88-vdW are close kin, so their agreement shows little. Gases are ideal, with their translation, rigid rotation, symmetry number and spin. Calculated vibrations are r²SCAN+rVV10's harmonic ones, of the whole molecule and of the surface's light atoms that it engages. A small imaginary one counts as real, and any under 50 cm⁻¹ is raised to that. Vibrations from the clean face are r²SCAN+rVV10's harmonic ones for the same sort of state without the inhibitor, so they leave out any entropy that crowding takes. Estimated vibrations come from a rule of ours, which turns a gas's rigid motions into soft vibrations and is fitted to calculated ones, so their prefactors are only typical ones. On 919 calculated states, most of them outside that fit, it misses the free energy's thermal part by 12% on average (about 13-fold in a rate at 280 °C), and by far more with bulky ligands, so it's shifted to match a like calculated state where there is one. Every site is taken to cover 0.2 nm², to match the calculated one, to ignore its neighbours and to trap each molecule that strikes it while it's empty. Desorption follows from that by detailed balance. “At once” marks a constant over kT/h, about 10¹³ s⁻¹, where this theory fails and no spread is given. A reaction's rate is how fast an unreacted site is converted for good, if that were its only reaction. A product can fall back until its by-product leaves, or until a further step uses it up, which is assumed to take a second. Only the time that a site spends unreacted is counted, so a rate can exceed that step's. An H atom that splits off an arriving molecule on a metal is assumed not to return. The rate includes the wait for a molecule, so it can't exceed the collisions, and methods that all reach that limit may still differ on the barrier. Tunnelling, other conformers and a weakly bound molecule's free gliding are left out, so the spread isn't the whole error. These are single steps on an ideal face, and not rates of growth.", "celsius": [150, 250, 350], "pressures_Pa": {"precursor": 10, "inhibitor": 100}}, "surfaces": {"Ru(0001)": {"is": "bare Ru(0001)", "work_function_eV": {"r²SCAN+rVV10": 5.15}}, "HfO₂": {"is": "amorphous HfO₂ with 6.7 OH per nm²", "note": "This is one patch of 1.2 nm² of one glass, whose sites differ from each other and from other patches'.", "slab's_band_edges_from_the_vacuum_eV": {"r²SCAN+rVV10": {"highest_filled": -5.69, "lowest_empty": -1.4}, "HSE06-D3(BJ)": {"highest_filled": -6.39, "lowest_empty": -1.07}}}}, "precursor_on_the_clean_surfaces": {"Ru(0001)": {"cell": "1.01 nm², 64 atoms before the gas, 3×3 k-points and 510 eV", "whole_molecule": {"held_by": "4 bonds between its Hf and the face's Ru and 3 bonds between its Cl and the face's Ru", "shortest_distances_Å": {"its Hf to the face's Ru": 2.54, "its Cl to the face's Ru": 2.45}, "its_most_stretched_bond": "Hf–Cl, by 10%", "bader_charge_of_the_bound_molecule_e": -0.32, "binding_energy_eV": {"r²SCAN+rVV10": -2.91, "rev-vdW-DF2": -2.4, "optB88-vdW": -2.38, "spread": "0.53 eV (18%)"}, "vibrations": "calculated", "desorption": {"log10_prefactor_per_second_at_250_C": 17.1, "log10_rate_constant_per_second": {"r²SCAN+rVV10": [-16.3, -9.9, -5.6], "rev-vdW-DF2": [-10.2, -5.0, -1.4], "optB88-vdW": [-9.9, -4.7, -1.2], "spread": [6.4, 5.2, 4.4]}}}, "fastest_reaction_by_r²SCAN+rVV10_at_250_C": {"equation": "HfCl₄ → HfCl₃* + Cl*", "doubts": ["Some of these results are doubtful; see the notes after them."], "sort": "scission of its Hf–Cl bond", "lengths_at_its_top_Å": {"Hf–Cl, parting": 4.21}, "bader_charge_of_the_gas's_atoms_at_its_end_e": -0.28, "reaction_energy_eV": {"r²SCAN+rVV10": -2.92, "rev-vdW-DF2": -2.41, "optB88-vdW": -2.32, "spread": "0.60 eV (21%)"}, "vibrations": "calculated", "log10_prefactor_per_second_at_250_C": 12.7, "notes_on_the_results": {"doubts": ["By r²SCAN+rVV10 at 250 °C its product mostly falls back, so its rate rests on the assumed further step, and would be higher if that is quicker, as when its parts move apart on the metal or one of them desorbs.", "Its saddle is very loose, or another motion's."]}}}, "HfO₂": {"cell": "1.19 nm², 105 atoms before the gas, 1×1 k-points and 540 eV", "whole_molecule": {"held_by": "2 bonds between its Hf and the face's O, 1 bond between its Cl and the face's Hf and 2 hydrogen bonds between its Cl and the face's H", "shortest_distances_Å": {"its Hf to the face's O": 2.13, "its Cl to the face's Hf": 2.75, "its Cl to the face's H": 2.24}, "its_most_stretched_bond": "Hf–Cl, by 9%", "bader_charge_of_the_bound_molecule_e": -0.12, "binding_energy_eV": {"r²SCAN+rVV10": -2.85, "rev-vdW-DF2": -2.36, "optB88-vdW": -2.59, "HSE06-D3(BJ)": -3.03, "ωB97M-V": -3.01, "spread": "0.67 eV (24%)"}, "vibrations": "calculated", "desorption": {"log10_prefactor_per_second_at_250_C": 17.6, "log10_rate_constant_per_second": {"r²SCAN+rVV10": [-15.0, -8.7, -4.5], "rev-vdW-DF2": [-9.2, -4.1, -0.6], "optB88-vdW": [-11.9, -6.3, -2.5], "HSE06-D3(BJ)": [-17.2, -10.5, -6.0], "ωB97M-V": [-16.9, -10.3, -5.9], "spread": [8.0, 6.4, 5.4]}}}, "fastest_reaction_by_r²SCAN+rVV10_at_250_C": {"equation": "O–H* + HfCl₄ → O–HfCl₃* + HCl", "sort": "exchange of its Cl with the face's O–H", "lengths_at_its_top_Å": {"O–H, parting": 1.39, "H–Cl, forming": 1.43, "Hf–O, forming": 1.88}, "reaction_energy_with_the_by_product_in_the_gas_eV": {"r²SCAN+rVV10": -1.53, "rev-vdW-DF2": -1.23, "optB88-vdW": -1.38, "HSE06-D3(BJ)": -1.68, "ωB97M-V": -1.65, "spread": "0.45 eV (29%)"}, "desorption_barrier_of_the_by_product_eV": {"r²SCAN+rVV10": 0.39, "rev-vdW-DF2": 0.37, "optB88-vdW": 0.41, "HSE06-D3(BJ)": 0.42, "ωB97M-V": 0.34, "spread": "0.08 eV (21%)"}, "vibrations": "calculated", "log10_prefactor_per_second_at_250_C": 12.5}, "other_reactions": [{"equation": "HfCl₄ → HfCl₃* + Cl*", "r²SCAN+rVV10": {"reaction_energy_eV": -2.65}, "notes_on_the_results": {"doubts": ["At 250 °C its product mostly falls back."]}}]}}, "inhibitor_on_the_clean_surfaces": {"Ru(0001)": {"cell": "1.01 nm², 64 atoms before the gas, 3×3 k-points and 510 eV", "whole_molecule": {"held_by": "4 bonds between its C and the face's Ru", "shortest_distances_Å": {"its C to the face's Ru": 2.14}, "its_most_stretched_bond": "C–C, by 10%", "bader_charge_of_the_bound_molecule_e": -0.34, "binding_energy_eV": {"r²SCAN+rVV10": -2.16, "rev-vdW-DF2": -1.77, "optB88-vdW": -1.66, "spread": "0.50 eV (23%)"}, "vibrations": "calculated", "desorption": {"log10_prefactor_per_second_at_250_C": 19.3, "log10_rate_constant_per_second": {"r²SCAN+rVV10": [-7.1, -2.0, 1.4], "rev-vdW-DF2": [-2.4, 1.7, 4.5], "optB88-vdW": [-1.1, 2.8, 5.4], "spread": [6.0, 4.8, 4.0]}}}, "fastest_reaction_by_r²SCAN+rVV10_at_250_C": {"equation": "BuCHCH₂ → C₆H₁₁* + H*, by C–H scission", "doubts": ["Some of these results are doubtful; see the notes after them."], "sort": "scission of one of its C–H bonds", "lengths_at_its_top_Å": {"C–H, parting": 1.55}, "bader_charge_of_the_gas's_atoms_at_its_end_e": -0.77, "reaction_energy_eV": {"r²SCAN+rVV10": -2.54, "rev-vdW-DF2": -2.1, "optB88-vdW": -1.92, "spread": "0.62 eV (24%)"}, "vibrations": "calculated", "log10_prefactor_per_second_at_250_C": 13.3, "notes_on_the_results": {"doubts": ["By r²SCAN+rVV10 at 250 °C its H could return within a second, so its rate holds only if that H is carried off."]}}}, "HfO₂": {"cell": "1.19 nm², 105 atoms before the gas, 1×1 k-points and 540 eV", "whole_molecule": {"held_by": "no bond or hydrogen bond, going by distances", "shortest_distances_Å": {"its H to the face's Hf": 3.04}, "bader_charge_of_the_bound_molecule_e": 0.01, "binding_energy_eV": {"r²SCAN+rVV10": -0.88, "rev-vdW-DF2": -0.73, "optB88-vdW": -0.96, "HSE06-D3(BJ)": -1.03, "ωB97M-V": -0.94, "spread": "0.30 eV (34%)"}, "vibrations": "calculated", "desorption": {"log10_prefactor_per_second_at_250_C": 16.9, "log10_rate_constant_per_second": {"r²SCAN+rVV10": [7.8, 9.5, 10.7], "rev-vdW-DF2": [9.6, 11.0, 11.9], "optB88-vdW": [6.8, 8.7, 10.0], "HSE06-D3(BJ)": [5.9, 8.0, 9.4], "ωB97M-V": [7.0, 8.9, 10.2], "spread": [3.7, 3.0, 2.5]}}}, "fastest_reaction_by_r²SCAN+rVV10_at_250_C": {"equation": "O–H* + BuCHCH₂ → O–(BuCHCH₂·H)*", "doubts": ["Some of these results are doubtful; see the notes after them."], "sort": "addition of the face's O–H across its C=C bond", "lengths_at_its_top_Å": {"O–H, parting": 1.3, "H–C, forming": 1.29, "C–O, forming": 2.05}, "bader_charge_of_the_gas's_atoms_at_its_end_e": 0.62, "reaction_energy_eV": {"r²SCAN+rVV10": -0.95, "rev-vdW-DF2": -0.81, "optB88-vdW": -0.91, "HSE06-D3(BJ)": -1.01, "ωB97M-V": -0.9, "spread": "0.20 eV (21%)"}, "vibrations": "calculated", "log10_prefactor_per_second_at_250_C": 10.2, "notes_on_the_results": {"doubts": ["Its reaction energy is that of a lower form of the product, to which no way was calculated."]}}}}, "inhibitor_layers": {"Ru(0001)": {"form": "a layer of C₆H₁₁ from BuCHCH₂, held by C–Ru bonds (BuCHCH₂ → C₆H₁₁* + ½ H₂)", "height_Å": 7.5, "bonds_to_the_face": {"C–Ru": {"for_each_molecule": 4.0, "mean_Å": 2.17}}, "share_of_the_face_hidden_from_above": 0.95, "widest_opening_from_above_Å": 1.5, "widest_opening_with_one_missing_Å": 2.8, "energy_of_adding_the_first_eV": {"r²SCAN+rVV10": -1.88, "rev-vdW-DF2": -1.56, "optB88-vdW": -1.45, "spread": "0.43 eV (23%)"}}, "HfO₂": {"no_layer": "No layer was built, since by r²SCAN+rVV10 the whole molecule leaves within a second even at 100 °C, and no reaction that was found would leave a lasting product within an hour at 1 kPa and up to 400 °C."}}, "precursor_on_a_full_layer": {"Ru(0001)": {"not_searched": ["No attack on the inhibitor was searched, since none of the usual sorts suits it and this precursor."], "whole_molecule": {"held_by": "no bond or hydrogen bond, going by distances", "shortest_distances_Å": {"its Hf to an inhibitor's H": 3.02}, "height_of_its_Hf_above_the_undisturbed_layer's_highest_heavy_atom_Å": 0.5, "bader_charge_of_the_bound_molecule_e": 0.01, "binding_energy_eV": {"r²SCAN+rVV10": -0.51, "rev-vdW-DF2": -0.42, "optB88-vdW": -0.68, "spread": "0.26 eV (51%)"}, "vibrations": "estimated", "desorption": {"log10_prefactor_per_second_at_250_C": 16.5, "log10_rate_constant_per_second": {"r²SCAN+rVV10": [11.7, 12.7, "at once"], "rev-vdW-DF2": [12.8, "at once", "at once"], "optB88-vdW": [9.7, 11.0, 11.9], "spread": [3.1, null, null]}}}}}, "precursor_on_a_layer_with_one_molecule_missing": {"Ru(0001)": {"doubts": ["Some of these results are doubtful; see the notes after them."], "not_searched": ["No attack on the inhibitor was searched, since none of the usual sorts suits it and this precursor."], "whole_molecule": {"held_by": "no bond or hydrogen bond, going by distances", "shortest_distances_Å": {"its Hf to an inhibitor's H": 3.07}, "height_of_its_Hf_above_the_undisturbed_layer's_highest_heavy_atom_Å": -1.6, "bader_charge_of_the_bound_molecule_e": -0.02, "binding_energy_eV": {"r²SCAN+rVV10": -0.74, "rev-vdW-DF2": -0.6, "optB88-vdW": -0.91, "spread": "0.31 eV (42%)"}, "vibrations": "estimated", "desorption": {"log10_prefactor_per_second_at_250_C": 16.5, "log10_rate_constant_per_second": {"r²SCAN+rVV10": [9.0, 10.5, 11.4], "rev-vdW-DF2": [10.7, 11.8, 12.6], "optB88-vdW": [7.0, 8.8, 10.1], "spread": [3.7, 3.0, 2.5]}}}, "notes_on_the_results": {"doubts": ["The whole precursor also has a lower state between the inhibitors. In r²SCAN+rVV10 it lies at -1.61 eV from the gas, and a held structure on that way in at -0.27. The rates don't wait in it, and so may be too high where it's cool."]}}}, "comparison": {"about": "These are calculated steps on ideal slabs, and no forecast of whether or where a film grows, even where the methods agree. A rule that we built on such steps called 22 of 50 published cases of selective deposition rightly (44%), where always saying “no selectivity” gets 25. What follows comes from the same states as the rates above. The precursor's uptake is how often an empty site gains it for at least a second. Where the bound molecule stays that long, every collision is assumed to count, less any that a calculated saddle before that state turns back. Otherwise it's the collisions times the chance of its likeliest reaction that leaves its central atom there. It has a range where a product can fall back or carry that atom off, or where the whole molecule, if it ignored its neighbours, would fill most sites but leaves within a second, as the further step that uses that state up takes a second or no time. Where r²SCAN+rVV10 has a by-product leave within that second, its calculated exit is the further step, and gives no range. By our own criterion the inhibitor stays where a lone molecule takes the layer's form within 100 s at 100 Pa, and then can't return to the gas within a second. A form that loses an H to a metal, or an acidic one to a bare metallic nitride's N or a metal's adsorbed O (whose hop to the metal is assumed), stays instead unless it's over 0.2 eV uphill in free energy, with that H adsorbed or gone as H₂ at 0.1 Pa, and always where we lack the H's energy. The layer is then taken to be complete, unless heat removes one of its molecules, or takes one over the top of a scission on a metal (other than a β hydrogen's), within a second, which may only thin it, and the precursor then has no rate. Nor has it where a form that wouldn't last crosses such a top, or loses one of two fragments other than H, sooner than it returns to the gas. Otherwise, where no form stays the surface is taken to be clean, though a few molecules may still break there, and where only another form does, whose layer wasn't calculated, the precursor has no rate. A layer is full by our own cut-off on what a further molecule gains, and a missing molecule's site is as it was before the inhibitor came. Further bonds, cross-links and reactions of a molecule's leftover ligands are left out, and only a few sorts of loss were searched. A form that has given off a by-product is assumed not to return, though on a hydroxylated oxide it might, by taking a neighbouring OH's proton.", "the_inhibitor's_fate": {"Ru(0001)": {"note": "These leave out its decomposition, which has no calculated rate.", "r²SCAN+rVV10": ["stays unless it decomposes", "stays unless it decomposes", "stays unless it decomposes"], "rev-vdW-DF2": ["stays unless it decomposes", "stays unless it decomposes", "stays unless it decomposes"], "optB88-vdW": ["stays unless it decomposes", "stays unless it decomposes", "stays unless it decomposes"]}, "HfO₂": {"r²SCAN+rVV10": ["reacts too slowly to stay", "reacts too slowly to stay", "reacts too slowly to stay"], "rev-vdW-DF2": ["reacts too slowly to stay", "reacts too slowly to stay", "reacts too slowly to stay"], "optB88-vdW": ["reacts too slowly to stay", "reacts too slowly to stay", "reacts too slowly to stay"], "HSE06-D3(BJ)": ["reacts too slowly to stay", "reacts too slowly to stay", "reacts too slowly to stay"], "ωB97M-V": ["reacts too slowly to stay", "reacts too slowly to stay", "reacts too slowly to stay"]}}, "log10_of_the_precursor's_uptake_on_Ru(0001)_over_that_on_HfO₂": {"without the inhibitor": {"r²SCAN+rVV10": [0.0, 0.0, 0.0], "rev-vdW-DF2": [0.0, 0.0, 0.0], "optB88-vdW": [0.0, 0.0, 0.0], "spread": [0.0, 0.0, 0.0]}}, "at_250_C": {"the inhibitor": "By r²SCAN+rVV10, on Ru(0001) the inhibitor stays unless it decomposes, and on HfO₂ it reacts too slowly to stay. On Ru(0001) no rate is given for the layer's loss by heat or H₂O.", "without the inhibitor": "By r²SCAN+rVV10, on Ru(0001) the precursor binds by 2.9 eV and stays, and is assumed to be taken up at every collision, which is an upper limit, as any barrier on its way in is left out. On HfO₂ the precursor binds by 2.8 eV and stays, and is assumed to be taken up at every collision, which is an upper limit, as any barrier on its way in is left out. Its calculated uptake is within tenfold on the two by all 3 methods. It's over 1 s⁻¹ on both by all 3 methods."}}}